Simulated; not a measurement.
{"formula": "Mg4AgIn7", "space_group": "C2/m", "property": "optical response and colour of a metal", "method": {"name": "r²SCAN", "program": "dft", "known_error": "In our tests on 21 metals, its reflectance near 633 nm missed the measured one by 4 percentage points in the median, but by 19 to 28 in copper, TiN and AuAl₂, and in an earlier test by 38 in VN."}, "notes": ["The spectrum is that of independent particles, without local fields or spin–orbit coupling. The free electrons' damping isn't calculated, but taken as 0.1 eV. The transitions between bands are smeared by 0.1 eV, and their lifetimes, which would smooth peaks and dips, are left out.", "A reflectance is a flat surface's at normal incidence, and the colour is that of its mirror reflection in daylight. They and ε are means over polarisations. The film is free-standing and has that mean ε, and the sunlight is AM1.5G. The sphere is far smaller than the wavelength, and a value for a range is a mean over photon energy.", "The lowest plasmon is taken as the first energy at which ε₁ rises through zero with an ε₂ under 2, or under 5 if that zero is sharp. The strongest peak of energy loss can lie far higher. Over 8 eV ε₁ often grazes zero, so the plasmon can be many eV wide, and another zero could have counted. Its energy hasn't been tested against measurement."], "values": {"unscreened_plasma_energy_of_free_electrons_eV": 7.16, "least_unscreened_plasma_energy_over_polarisations_eV": 6.76, "polarisation_of_plasmon_and_onset": "in the direction in which the crystal conducts best", "lowest_plasmon_eV": 11.34, "interband_onset_eV": null, "reflectance_percent": {"450 nm": 88, "550 nm": 87, "633 nm": 86, "650 nm": 85}, "permittivity_at_633_nm": {"ε1": -38, "ε2": 23}, "interband_ε2": {"0.5 eV": 187, "0.75 eV": 92, "1 eV": 63, "1.25 eV": 47, "1.5 eV": 36, "2 eV": 21, "3 eV": 5.1, "5 eV": 1.1}, "plasmonic_quality_−ε1/ε2_at_633_nm": 1.6, "colour_CIELAB": {"L*": 95, "a*": -1, "b*": -1, "C*": 1}, "sunlight_absorbed_by_an_opaque_piece_percent": 13, "daylight_through_a_10_nm_film_percent": 14, "width_of_hyperbolic_range_eV": 0.0, "absorption_of_a_small_sphere_in_water_um2_per_um3": {"400 to 700 nm": 4.6, "700 to 1350 nm": 1.5}, "mean_interband_ε2_from_800_to_2500_nm": 74}, "structure": {"cell": {"a": 10.007, "b": 4.457, "c": 12.908, "beta": 107.29}, "sites": [["Mg", "4i", 0.3381, 0, 0.5861], ["Mg", "4i", 0.345, 0, 0.8422], ["Ag", "2a", 0, 0, 0], ["In", "2c", 0, 0, 0.5], ["In", "4i", 0.0042, 0, 0.7578], ["In", "4i", 0.3282, 0, 0.0788], ["In", "4i", 0.3262, 0, 0.3315]], "relaxed_in": "r²SCAN", "starting_structure": "a calculated one from the Alexandria database"}, "ground_state": {"method": "r²SCAN", "program": "dft", "energy_above_hull_meV_per_atom": 43, "magnetic_order": "none"}, "notes_on_the_results": {"notes": ["The free electrons' plasma energy is 7.16 eV (7.5 along b, 7.2 at 42° from c and 6.8 at 24° from a). The plasmon is given for light polarised in the direction in which the crystal conducts best. With the transitions between bands, the lowest plasmon lies at 11.34 eV, where that polarisation's ε₁ rises through zero and ε₂, with the free electrons' part, is 0.23.", "For light polarised in the direction in which the crystal conducts best, the ε₂ of the transitions between bands is already over 1 at 0.3 eV, the lowest energy that is looked at, so no onset is given. A clear window, in which it stays under 1 just above the plasmon, is looked for only where the plasmon lies under 5 eV.", "At 633 nm, depending on the polarisation, the reflectance runs from 82 to 91%, a contrast of 9 points.", "The absorption of a small sphere of it in water has no strong, clear peak between 0.5 and 5 eV, but rises to 136 μm² per μm³ by 5 eV. The sphere's plasmon needs ε₁ near −3.5 and a small ε₂."]}, "run_times": {"this_property": ["r²SCAN single point with independent-particle optics (12 atoms, 240 k-points, 120-point k-mesh for the optics, 156 bands, k·p interpolation between the k-points): 60 s on 16 vCPUs (AMD EPYC)."]}}